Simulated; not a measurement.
{"formula": "Lu3Y5O12", "space_group": "P1", "property": "second-order optical susceptibility", "method": {"name": "r²SCAN perturbation theory to third order, for the electrons at low frequency with the ions held", "program": "The DFT code, with our own scripts for the figures over directions", "known_error": "In our tests on 17 crystals with gaps over 1.5 eV in r²SCAN, a main entry was typically 15% from the one measured with infrared light and at worst 3 times it, in NaNO₂, and small entries were far rougher."}, "notes": ["The response has local fields but no excitons, and keeps r²SCAN's own gap, which is about 4.4 eV on its k-mesh, though a mesh can miss the band edges.", "d is half of χ⁽²⁾, in Voigt's notation with x along a and y in the plane of a and b. Symmetry, and Kleinman's at low frequency, gives the entries that aren't listed, and all change sign in the inverted crystal.", "A powder's d is Kurtz and Perry's root mean square over orientations, which ignores phase matching. The largest d is a size, without its sign.", "Miller's ratio is the powder's d over the cube of the mean linear susceptibility.", "The remaining notes are on the crystal's structure and ground state.", "The gap in r²SCAN is typically 20 to 30% too narrow, by our tests."], "values": {"powder_d_pm_per_V": 0.13, "largest_d_with_pump_and_harmonic_polarised_alike_pm_per_V": 0.19, "light_polarised_for_that_d": "at θ = 87° from z and φ = 110° from x", "d_pm_per_V": {"d11": 0.17, "d12": -0.12, "d23": -0.12, "d22": 0.11, "d13": -0.04, "d16": -0.03, "d14": -0.02, "d31": 0.01, "d33": 0.01, "d32": 0.0}, "refractive_indices_for_light_polarised": {"at θ = 27° from z and φ = 162° from x": 1.946, "at θ = 63° from z and φ = −25° from x": 1.948, "at θ = 87° from z and φ = 67° from x": 1.949}, "miller_ratio_pm_per_V": 0.006}, "structure": {"cell": {"a": 9.106, "b": 9.097, "c": 9.114, "alpha": 109.45, "beta": 109.54, "gamma": 109.42}, "sites": [["Lu", "1a", 0, 0, 0], ["Lu", "1a", 0.0335, 0.8156, 0.2806], ["Lu", "1a", 0.2481, 0.7827, 0.9656], ["Lu", "1a", 0.314, 0.2822, 0.5297], ["Lu", "1a", 0.533, 0.7504, 0.7176], ["Lu", "1a", 0.8152, 0.2813, 0.0314], ["Y", "1a", 0.0323, 0.315, 0.782], ["Y", "1a", 0.0653, 0.564, 0.4988], ["Y", "1a", 0.2815, 0.5325, 0.2494], ["Y", "1a", 0.2835, 0.0317, 0.7475], ["Y", "1a", 0.5009, 0.5013, 0.9977], ["Y", "1a", 0.5302, 0.2482, 0.2148], ["Y", "1a", 0.5627, 0.0638, 0.4984], ["Y", "1a", 0.7519, 0.7831, 0.4685], ["Y", "1a", 0.7823, 0.5343, 0.7528], ["Y", "1a", 0.7819, 0.0306, 0.2456], ["O", "1a", 0.0103, 0.5241, 0.7083], ["O", "1a", 0.0131, 0.7931, 0.5188], ["O", "1a", 0.026, 0.7645, 0.0243], ["O", "1a", 0.0384, 0.5629, 0.2333], ["O", "1a", 0.0533, 0.2588, 0.0108], ["O", "1a", 0.0565, 0.0769, 0.2795], ["O", "1a", 0.2403, 0.2614, 0.7339], ["O", "1a", 0.2458, 0.0407, 0.9849], ["O", "1a", 0.2727, 0.4885, 0.4783], ["O", "1a", 0.2932, 0.5785, 0.0209], ["O", "1a", 0.3095, 0.0199, 0.5048], ["O", "1a", 0.3288, 0.8035, 0.7645], ["O", "1a", 0.5073, 0.9856, 0.2133], ["O", "1a", 0.5105, 0.8033, 0.4935], ["O", "1a", 0.5218, 0.5017, 0.2592], ["O", "1a", 0.5402, 0.3045, 0.4786], ["O", "1a", 0.5511, 0.5452, 0.7886], ["O", "1a", 0.5562, 0.2713, 0.9763], ["O", "1a", 0.7394, 0.0008, 0.9742], ["O", "1a", 0.7563, 0.7614, 0.2058], ["O", "1a", 0.7706, 0.2926, 0.7839], ["O", "1a", 0.7958, 0.7757, 0.7222], ["O", "1a", 0.8136, 0.3018, 0.2888], ["O", "1a", 0.8238, 0.0638, 0.518]], "relaxed_in": "r²SCAN", "starting_structure": "a guess, made by putting other elements into another crystal's structure, and relaxing or resizing it with learned potentials"}, "ground_state": {"method": "r²SCAN", "program": "dft", "energy_above_hull_meV_per_atom": 2, "magnetic_order": "none"}, "run_times": {"this_property": ["r²SCAN DFPT Raman tensors and χ⁽²⁾ with their ground state (40 atoms, 2×2×2 k-mesh, 3×3×3 k-mesh for the density and further k-points of its own for the field's response): 7.1 min on 16 vCPUs (Intel Xeon)."]}}